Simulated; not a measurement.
{"material": "P4/nmm ZrSiS(001) on P6/mmm SrAg₅(10-10)", "family": "joints between two conductors", "design": {"substrate": "SrAg5", "film": "ZrSiS", "fit": 1}, "method": "One abrupt interface between two stoichiometric slabs in vacuum, at 0 K, with the film strained to the substrate. Indices are on the axes of each space group's standard setting. Each crystal was relaxed beforehand in r²SCAN+rVV10 in VASP. The learned potential PET-MAD ranked its faces and endings, and with D3 chose the arrangement, and but for magnetic metals and some other magnets set the film's thinning and inner displacements and each slab's far face, which DFT holds as they are. r²SCAN+rVV10 in our DFT code (PAW, 480 eV, dipole correction) relaxed up to 6 Å on each side of the interface, and the same atoms of each slab alone, for up to three pairs of endings. The values are those of the pair with the highest work of separation less the cost of its two cuts, which is the potential's less what the bare slabs gain in DFT.", "check_against_measurements": {"summary": "The works were compared with published values for 30 pairs. The 6 pairs of solid elements, whose values rest on estimated surface energies, were 0.27 J/m² off (root mean square), but the 24 of a metal on a carbide, nitride or boride, mostly measured as liquid drops and then raised by 28% (the median by which the solid metals' calculated surface energies exceed their liquids' measured surface tensions), were 1.3 J/m² too high on average, and their differences hardly beat predicting none (1.15 against 1.26 J/m²). The work functions of 41 faces, nearly all of elements, were 0.31 eV off, and 0.11 eV too low on average. Works between other compounds, and the distance, are unchecked. About a fifth of the library was added after this comparison: most of its magnets, ordered alloys and semimetals, every crystal of over 24 atoms, and those with Pr, Nd or a noble gas.", "properties": {"work of separation": {"bar": "missed, with an error in a change of 1.18 J/m², against a bar of 0.45 and 1.44 for predicting no change", "least_change_taken_as_resolved": "1.45 J/m²"}, "contact potential": {"bar": "missed, with an error in a change of 0.41 eV, against a bar of 0.30 and 0.82 for predicting no change", "least_change_taken_as_resolved": "0.45 eV"}}}, "warnings": ["Nothing tests how far the two crystals would react in time, or whether this interface could be grown. Other faces, endings or oxygen contents can give very different values."], "caution": "Some of these results are doubtful; see the notes after them.", "substrate": {"formula": "SrAg5", "space_group": "P6/mmm", "lattice_lengths_A": [5.697, 5.697, 4.548], "face": "(10-10)", "cells_in_the_ending": 1, "outer_planes_before_relaxing": "SrAg, Ag at 1.6 Å, Ag₂ at 2.5 Å", "on_the_relaxed_bare_face": "each element's outermost atom lies at a depth of 0.0 Å for Ag and 0.0 Å for Sr", "bare_work_function_eV": 3.11}, "film": {"formula": "ZrSiS", "space_group": "P4/nmm", "lattice_lengths_A": [3.544, 3.544, 8.116], "face": "(001)", "cells_in_the_ending": 1, "outer_planes_before_relaxing": "S, Zr at 0.9 Å", "on_the_relaxed_bare_face": "each element's outermost atom lies at a depth of 0.0 Å for S, 0.9 Å for Zr and 3.1 Å for Si", "note": "The lattice lengths are the unstrained crystal's, and the bare levels the strained film's.", "bare_work_function_eV": 4.83}, "fit": "8 cells of ZrSiS(001) on 4 of SrAg₅(10-10), with [010] along [1-213], in 103.6 Å² and 168 atoms; the film is strained by +3.5% and −0.4% in the plane and −0.9% along its normal", "values": {"work_of_separation_J_per_m2": 1.15, "shortest_distance_across_A": 2.79, "contact_potential_eV": 1.71}, "standard_errors": {}, "definitions": {"work_of_separation_J_per_m2": "The energy to part the interface into two relaxed slabs, with the film still strained.", "shortest_distance_across_A": "The shortest distance between an atom of the substrate and one of the film.", "contact_potential_eV": "The film's work function less the substrate's, on the bare faces that join."}, "search": ["the learned potential PET-MAD, with D3's dispersion, relaxed 32 placings of 2 pairs of endings, and has a work of separation of 1.33 J/m² for this one", "SrAg₅ ends, before relaxing and in one cell of its face, in SrAg, Ag at 1.6 Å, Ag₂ at 2.5 Å", "ZrSiS ends, before relaxing and in one cell of its face, in S, Zr at 0.9 Å"], "other_endings": ["in the same DFT with SrAg₅ ending in Ag, Ag₂ at 0.8 Å, Ag at 1.6 Å, which ranks 0.38 J/m² behind: contact potential +0.62 eV and work of separation 0.78 J/m², with a bare work function of 4.20 eV for SrAg₅ and S–Ag nearest across (its joined cell's furthest atom, of Ag, moved 0.33 Å)"], "bonding": "shortest distance across 2.79 Å (S–Ag, the film's atom first); contacts within 1.17 times their covalent radii and 0.7 Å of both atoms' shortest: S–Ag 5.8 per nm² at 2.79–2.92 Å, S–Sr 9.6 per nm² at 2.96–3.38 Å, Zr–Ag 2.9 per nm² at 3.21–3.32 Å, Zr–Sr 2.9 per nm² at 3.36–3.58 Å", "structure": {"cell_A": [[4.548, 5.697, 0.0], [-9.096, 11.394, 0.0], [0.0, 0.0, 43.2]], "symbols": "Ag Ag Ag Ag Sr Ag Ag Ag Ag Ag Sr Ag Ag Ag Ag Ag Sr Ag Ag Ag Ag Ag Sr Ag Ag Ag Ag Ag Sr Ag Ag Ag Ag Ag Sr Ag Ag Ag Ag Ag Sr Ag Ag Ag Ag Ag Sr Ag Ag Ag Ag Ag Sr Ag Ag Ag Ag Ag Sr Ag Ag Ag Ag Ag Sr Ag Ag Ag Ag Ag Sr Ag S Zr Si Si Zr S S Zr Si Si Zr S S Zr Si Si Zr S S Zr Si Si Zr S S Zr Si Si Zr S S Zr Si Si Zr S S Zr Si Si Zr S S Zr Si Si Zr S S Zr Si Si Zr S S Zr Si Si Zr S S Zr Si Si Zr S S Zr Si Si Zr S S Zr Si Si Zr S S Zr Si Si Zr S S Zr Si Si Zr S S Zr Si Si Zr S", "substrate_atoms": 72, "positions_from_the_learned_potential_A": [[-0.0, 11.39, 6.93], [-2.28, 7.08, 7.66], [-2.28, 10.01, 7.66], [-4.55, 8.55, 8.28], [-0.0, 11.39, 10.04], [-2.28, 8.55, 10.04], [-4.55, 8.55, 11.66], [-2.27, 9.97, 12.49], [-2.27, 7.12, 12.49], [-4.55, 11.39, 13.31], [-4.55, 8.55, 14.95], [-2.27, 5.7, 14.95], [-4.55, 5.7, 16.54], [-2.27, 7.12, 17.46], [-2.28, 9.98, 17.46], [-4.56, 8.53, 18.15], [-4.55, 5.7, 19.69], [-2.28, 8.55, 19.93], [-4.55, 11.39, 6.93], [-2.28, 12.78, 7.66], [-6.83, 10.01, 7.66], [-4.55, 14.24, 8.28], [-4.55, 11.39, 10.04], [-2.28, 14.24, 10.04], [-4.55, 14.24, 11.66], [-6.82, 9.97, 12.49], [-2.27, 12.82, 12.49], [-4.55, 17.09, 13.31], [-4.55, 14.24, 14.95], [-2.27, 11.39, 14.95], [-4.55, 11.37, 16.56], [-2.29, 12.8, 17.41], [-6.84, 9.97, 17.46], [-4.56, 14.23, 18.13], [-4.67, 11.31, 19.74], [-2.32, 14.17, 19.9], [4.54, 5.7, 6.93], [-6.83, 12.78, 7.66], [2.27, 4.32, 7.66], [-0.0, 2.85, 8.28], [4.54, 5.7, 10.04], [2.27, 2.85, 10.04], [-0.0, 2.85, 11.66], [2.27, 4.27, 12.49], [-6.82, 12.82, 12.49], [0.0, 5.7, 13.31], [0.0, 2.85, 14.95], [-6.82, 11.39, 14.95], [-0.0, 0.01, 16.6], [-6.83, 12.81, 17.4], [2.27, 4.28, 17.41], [0.01, 2.86, 18.13], [4.52, 5.68, 19.84], [-6.82, 14.23, 19.85], [-0.0, 5.7, 6.93], [2.27, 7.08, 7.66], [-2.28, 4.32, 7.66], [-0.0, 8.55, 8.28], [-0.0, 5.7, 10.04], [2.27, 8.55, 10.04], [0.0, 8.55, 11.66], [-2.27, 4.27, 12.49], [2.27, 7.12, 12.49], [0.0, 11.39, 13.31], [-0.0, 8.55, 14.95], [2.27, 5.7, 14.95], [0.0, 5.73, 16.55], [2.28, 7.13, 17.46], [-2.26, 4.29, 17.41], [0.01, 8.57, 18.15], [0.11, 5.79, 19.74], [-2.23, 2.92, 19.9], [2.28, 2.86, 36.27], [-4.26, 14.61, 35.35], [-5.39, 13.19, 33.2], [3.41, 4.29, 33.19], [2.28, 2.86, 31.05], [-4.26, 14.61, 30.18], [2.28, 2.86, 28.22], [-4.26, 14.61, 27.36], [-5.4, 13.2, 25.21], [3.41, 4.28, 25.2], [2.28, 2.86, 23.05], [-4.24, 14.66, 22.01], [0.0, 0.02, 36.27], [-6.53, 11.76, 35.35], [-7.67, 10.34, 33.2], [1.14, 1.44, 33.19], [0.01, 0.01, 31.05], [-6.53, 11.76, 30.18], [0.0, 0.01, 28.22], [-6.53, 11.76, 27.36], [-7.66, 10.34, 25.22], [1.15, 1.45, 25.21], [0.01, 0.02, 23.16], [-6.57, 11.77, 22.0], [1.71, 7.85, 36.27], [-0.28, 2.51, 35.35], [3.13, 6.78, 33.2], [-1.7, 3.58, 33.19], [1.71, 7.85, 31.05], [-0.28, 2.51, 30.18], [1.71, 7.85, 28.22], [-0.28, 2.51, 27.36], [3.12, 6.78, 25.22], [-1.71, 3.57, 25.2], [1.71, 7.84, 23.05], [-0.3, 2.46, 22.01], [-0.56, 5.0, 36.27], [1.99, 5.36, 35.35], [0.86, 3.93, 33.2], [0.57, 6.42, 33.19], [-0.56, 5.0, 31.05], [2.0, 5.36, 30.18], [-0.57, 5.0, 28.22], [1.99, 5.36, 27.36], [0.87, 3.92, 25.21], [0.57, 6.42, 25.19], [-0.58, 4.97, 23.12], [2.03, 5.35, 22.0], [-1.13, 9.98, 36.27], [-3.12, 4.64, 35.35], [0.29, 8.92, 33.2], [-4.54, 5.71, 33.19], [-1.13, 9.98, 31.05], [-3.12, 4.64, 30.18], [-1.13, 9.98, 28.22], [-3.12, 4.64, 27.36], [0.29, 8.91, 25.2], [-4.54, 5.71, 25.19], [-1.14, 9.97, 23.08], [-3.12, 4.65, 22.04], [-3.41, 7.14, 36.27], [-0.85, 7.49, 35.35], [-1.98, 6.07, 33.2], [-2.27, 8.56, 33.19], [-3.4, 7.14, 31.05], [-0.85, 7.49, 30.18], [-3.41, 7.14, 28.22], [-0.85, 7.49, 27.36], [-1.99, 6.07, 25.21], [-2.27, 8.56, 25.2], [-3.4, 7.15, 23.08], [-0.86, 7.45, 22.05], [-3.98, 12.12, 36.27], [-1.42, 12.48, 35.35], [-2.55, 11.05, 33.2], [-2.84, 13.55, 33.19], [-3.97, 12.12, 31.05], [-1.42, 12.48, 30.18], [-3.98, 12.12, 28.22], [-1.42, 12.48, 27.36], [-2.55, 11.06, 25.21], [-2.83, 13.56, 25.2], [-3.96, 12.15, 23.12], [-1.42, 12.47, 22.04], [-6.25, 9.27, 36.27], [-3.69, 9.63, 35.35], [-4.83, 8.2, 33.2], [-5.11, 10.7, 33.19], [-6.25, 9.27, 31.05], [-3.69, 9.63, 30.18], [-6.25, 9.27, 28.22], [-3.69, 9.63, 27.36], [-4.83, 8.21, 25.2], [-5.11, 10.7, 25.19], [-6.25, 9.28, 23.06], [-3.68, 9.67, 22.05]], "relaxed_positions_A": [[-0.0, 11.39, 6.93], [-2.28, 7.08, 7.66], [-2.28, 10.01, 7.66], [-4.55, 8.55, 8.28], [-0.0, 11.39, 10.04], [-2.28, 8.55, 10.04], [-4.55, 8.55, 11.66], [-2.27, 9.97, 12.49], [-2.27, 7.12, 12.49], [-4.55, 11.39, 13.31], [-4.55, 8.55, 14.95], [-2.27, 5.7, 14.95], [-4.55, 5.7, 16.54], [-2.28, 7.11, 17.47], [-2.27, 9.98, 17.47], [-4.56, 8.54, 18.17], [-4.55, 5.7, 19.69], [-2.27, 8.55, 19.93], [-4.55, 11.39, 6.93], [-2.28, 12.78, 7.66], [-6.83, 10.01, 7.66], [-4.55, 14.24, 8.28], [-4.55, 11.39, 10.04], [-2.28, 14.24, 10.04], [-4.55, 14.24, 11.66], [-6.82, 9.97, 12.49], [-2.27, 12.82, 12.49], [-4.55, 17.09, 13.31], [-4.55, 14.24, 14.95], [-2.27, 11.39, 14.95], [-4.55, 11.38, 16.56], [-2.29, 12.81, 17.43], [-6.83, 9.97, 17.46], [-4.56, 14.24, 18.14], [-4.65, 11.34, 19.74], [-2.31, 14.22, 19.91], [4.54, 5.7, 6.93], [-6.83, 12.78, 7.66], [2.27, 4.32, 7.66], [-0.0, 2.85, 8.28], [4.54, 5.7, 10.04], [2.27, 2.85, 10.04], [0.0, 2.85, 11.66], [2.27, 4.27, 12.49], [-6.82, 12.82, 12.49], [0.0, 5.7, 13.31], [0.0, 2.85, 14.95], [-6.82, 11.39, 14.95], [-0.0, 0.0, 16.6], [-6.83, 12.82, 17.41], [2.28, 4.27, 17.41], [0.01, 2.85, 18.15], [4.54, 5.69, 19.83], [-6.82, 14.24, 19.87], [-0.0, 5.7, 6.93], [2.27, 7.08, 7.66], [-2.28, 4.32, 7.66], [-0.0, 8.55, 8.28], [-0.0, 5.7, 10.04], [2.27, 8.55, 10.04], [0.0, 8.55, 11.66], [-2.27, 4.27, 12.49], [2.27, 7.12, 12.49], [0.0, 11.39, 13.31], [0.0, 8.55, 14.95], [2.27, 5.7, 14.95], [0.0, 5.72, 16.56], [2.28, 7.12, 17.46], [-2.26, 4.28, 17.43], [0.01, 8.56, 18.17], [0.1, 5.75, 19.74], [-2.24, 2.87, 19.9], [2.28, 2.86, 36.34], [-4.26, 14.61, 35.41], [-5.39, 13.19, 33.27], [3.42, 4.29, 33.26], [2.28, 2.86, 31.12], [-4.26, 14.61, 30.25], [2.28, 2.86, 28.29], [-4.26, 14.61, 27.42], [-5.41, 13.2, 25.24], [3.41, 4.28, 25.23], [2.28, 2.86, 23.07], [-4.24, 14.65, 22.02], [0.0, 0.02, 36.34], [-6.53, 11.77, 35.41], [-7.67, 10.34, 33.27], [1.14, 1.44, 33.26], [0.01, 0.02, 31.12], [-6.53, 11.77, 30.25], [0.0, 0.02, 28.29], [-6.53, 11.77, 27.42], [-7.66, 10.34, 25.26], [1.15, 1.45, 25.23], [0.01, 0.02, 23.18], [-6.56, 11.77, 22.03], [1.71, 7.85, 36.34], [-0.28, 2.51, 35.41], [3.13, 6.78, 33.27], [-1.7, 3.58, 33.26], [1.71, 7.85, 31.12], [-0.28, 2.51, 30.25], [1.71, 7.85, 28.29], [-0.28, 2.51, 27.42], [3.12, 6.78, 25.26], [-1.71, 3.56, 25.23], [1.72, 7.85, 23.09], [-0.3, 2.47, 22.02], [-0.56, 5.0, 36.34], [2.0, 5.36, 35.41], [0.86, 3.93, 33.27], [0.57, 6.43, 33.26], [-0.56, 5.0, 31.12], [2.0, 5.36, 30.25], [-0.56, 5.0, 28.29], [1.99, 5.36, 27.42], [0.87, 3.93, 25.24], [0.57, 6.42, 25.23], [-0.58, 4.97, 23.16], [2.03, 5.36, 22.03], [-1.13, 9.99, 36.34], [-3.12, 4.64, 35.41], [0.29, 8.92, 33.27], [-4.54, 5.71, 33.26], [-1.13, 9.98, 31.12], [-3.12, 4.64, 30.25], [-1.13, 9.99, 28.29], [-3.12, 4.64, 27.42], [0.29, 8.91, 25.24], [-4.54, 5.71, 25.23], [-1.15, 9.97, 23.12], [-3.12, 4.65, 22.06], [-3.41, 7.14, 36.34], [-0.85, 7.49, 35.41], [-1.98, 6.07, 33.27], [-2.27, 8.56, 33.26], [-3.4, 7.14, 31.12], [-0.85, 7.49, 30.25], [-3.41, 7.14, 28.29], [-0.85, 7.49, 27.42], [-1.99, 6.07, 25.25], [-2.27, 8.56, 25.23], [-3.39, 7.15, 23.11], [-0.85, 7.45, 22.07], [-3.98, 12.12, 36.34], [-1.42, 12.48, 35.41], [-2.55, 11.05, 33.27], [-2.84, 13.55, 33.26], [-3.97, 12.12, 31.12], [-1.42, 12.48, 30.25], [-3.98, 12.12, 28.29], [-1.42, 12.48, 27.42], [-2.55, 11.06, 25.25], [-2.83, 13.56, 25.23], [-3.96, 12.15, 23.16], [-1.42, 12.47, 22.06], [-6.25, 9.27, 36.34], [-3.69, 9.63, 35.41], [-4.83, 8.2, 33.27], [-5.11, 10.7, 33.26], [-6.25, 9.27, 31.12], [-3.69, 9.63, 30.25], [-6.25, 9.27, 28.29], [-3.69, 9.63, 27.42], [-4.83, 8.21, 25.24], [-5.11, 10.7, 25.23], [-6.25, 9.28, 23.09], [-3.68, 9.67, 22.07]], "largest_force_eV_per_A": 0.015}, "notes_on_the_results": {"warnings": ["ZrSiS has few states at its Fermi level, which its faces, strain or doping can therefore move, and it's calculated without spin–orbit coupling."]}, "run_times": ["structure search with the learned potential PET-MAD and D3 (168 atoms): 156 s on 16 vCPUs (AMD EPYC).", "r²SCAN+rVV10 relaxation of a slab in our DFT code, 5 runs (72 to 168 atoms): 54 to 677 s each on 16 vCPUs (AMD EPYC, Intel Xeon).", "r²SCAN+rVV10 single point of a slab in our DFT code, 2 runs (168 atoms): 492 to 677 s each on 60 vCPUs (AMD EPYC, Intel Xeon).", "r²SCAN+rVV10 single point of a slab in our DFT code, 3 runs (72 to 96 atoms): 202 to 388 s each on 16 vCPUs (AMD EPYC, Intel Xeon)."]}